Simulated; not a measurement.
{"formula": "In2CrSbO8", "space_group": "Cmmm", "property": "dielectric response", "method": {"name": "r²SCAN+U (U = 1 eV on Cr) finite displacements for the vibrations and the Born charges, by forces and Berry phases, and HSE06 perturbation theory for the electronic permittivity, at 0 K, in its magnetic order", "program": "dft", "known_error": "In our tests of this method on magnetic insulators in which HSE06 gave a value, most of them with a U, the electronic permittivity was typically 5% from the measured one (12 crystals, whose mean errors reached 10%), and the static one typically 7% (15, many measured at room temperature, whose mean errors reached 21%)."}, "notes": ["Perturbation theory here doesn't take r²SCAN with spin, so the electronic permittivity is HSE06's, on the same structure.", "The indices and the reflectance, at normal incidence, hold well below the gap and above the vibrations, and the polarisability is by Clausius and Mossotti's relation. A single permittivity is a mean over directions, and the single index and the reflectance follow from the mean electronic permittivity. The principal indices are listed lowest first, and the birefringence is their spread.", "Tensors have x along a and y in the plane of a and b, and a Born tensor is that of the atom at its site's listed position, with a row for each direction of the field. An element's sites are numbered in the structure's order.", "The listed frequencies are harmonic, at Γ and transverse, with each degenerate set given once. Stability away from Γ wasn't calculated.", "The values leave out spin–orbit coupling.", "The remaining notes are on the crystal's structure and ground state.", "r²SCAN+U can choose the wrong magnetic order, or give one to a crystal that really has none."], "caution": "Some of these results are doubtful; see the notes after them.", "values": {"static_permittivity": 44.3, "electronic_permittivity": 5.59, "ionic_permittivity": 38.7, "refractive_index": 2.36, "principal_refractive_indices": [2.098, 2.44, 2.532], "birefringence": 0.434, "reflectance_below_the_gap": 0.164, "electronic_polarisability_Å3_per_formula_unit": 20.2, "static_permittivity_tensor": [[34.2, 0, 0], [0, 16.4, 0], [0, 0, 82.4]], "electronic_permittivity_tensor": [[6.41, 0, 0], [0, 4.4, 0], [0, 0, 5.96]], "born_charges_e": [{"site": "In", "mean": 4.2, "tensor": [[5.08, 0, 0], [0, 4.15, 0], [0, 0, 3.36]]}, {"site": "Cr", "mean": 6.73, "tensor": [[8.14, 0, 0], [0, 4.41, 0], [0, 0, 7.64]]}, {"site": "Sb", "mean": 4.92, "tensor": [[4.22, 0, 0], [0, 2.72, 0], [0, 0, 7.81]]}, {"site": "O1", "mean": -2.97, "tensor": [[-5.76, 0, 0], [0, -1.28, 0], [0, 0, -1.87]]}, {"site": "O2", "mean": -2.35, "tensor": [[-3.01, 0, 0], [0, -1.29, 0], [0, 0, -2.77]]}, {"site": "O3", "mean": -2.35, "tensor": [[-1.24, 0, 0], [0, -2.58, 0.53], [0, 0.88, -3.23]]}], "infrared_active_frequencies_cm-1": [79, 130, 191, 192, 225, 254, 310, 322, 355, 411, 450, 480, 509, 567, 584, 660, 692], "permittivity_that_each_adds": [19.9, 0.45, 2.24, 6.7, 0.43, 0.06, 0.22, 5.57, 0.0, 0.56, 0.08, 1.57, 0.0, 0.59, 0.01, 0.0, 0.36], "other_optical_frequencies_cm-1": [104, 105, 137, 259, 264, 303, 316, 406, 414, 460, 515, 520, 549, 592, 703, 775], "highest_polar_longitudinal_frequency_cm-1": 835}, "structure": {"cell": {"a": 6.588, "b": 6.792, "c": 6.256}, "sites": [["In", "4k", 0, 0, 0.2456], ["Cr", "2b", 0.5, 0, 0], ["Sb", "2c", 0.5, 0, 0.5], ["O", "4g", 0.229, 0, 0], ["O", "4h", 0.2069, 0, 0.5], ["O", "8n", 0, 0.3187, 0.2413]], "relaxed_in": "r²SCAN+U (U = 1 eV on Cr)", "starting_structure": "a calculated one from the Alexandria database"}, "ground_state": {"method": "r²SCAN+U", "program": "dft", "energy_above_hull_meV_per_atom": 103, "magnetic_order": "antiferromagnetic", "kind_of_order_is_decided_in_this_method": false}, "notes_on_the_results": {"notes": ["Of the 38.7 that the ions add to the mean permittivity, 19.9 comes from the vibration at 79 cm⁻¹ (kinetic energy 38% Sb, 31% In and 24% Cr), 6.70 from that at 192 cm⁻¹ (49% O and 45% In) and 5.57 from that at 322 cm⁻¹ (73% O and 21% In). The polar vibrations' mean frequency, weighted by what each adds and taken over inverse squares, is 105 cm⁻¹.", "The lowest optical vibration's kinetic energy is 38% Sb, 31% In and 24% Cr, and the highest one's 100% O.", "Where the gap without exact exchange is narrow or closed, as it is here, HSE06's electronic permittivity can be far off.", "The structure's symmetry forbids piezoelectricity.", "For comparison, the crystal was relaxed again and calculated wholly in PBEsol, with a U of 2.8 eV on Cr. Its volume there is 0.3% larger. Its gap on the k-mesh is then 0.39 eV. That gives a mean electronic permittivity of 7.88 and a static one of 41.6, with the lowest vibration at 87 cm⁻¹. That relaxation, and any run in PBEsol with phonons or Berry phases, count in this record's times, but not in its values.", "The remaining notes are on the crystal's structure and ground state.", "The magnetic order is undecided, since the lowest states are too close to rank with confidence.", "The gap depends on the order: in r²SCAN+U and on the same k-points, another state, with a net moment of 1.0 μB per formula unit, has a gap that is 0.26 eV narrower.", "In our tests on oxides of tetravalent or pentavalent Cr, so narrow a gap in r²SCAN with a U was typically a quarter of HSE06's. So it may be several times too narrow, though the only one that we could set against measurement was too wide."]}, "run_times": {"this_property": ["r²SCAN+U finite-difference Γ-point phonons with their ground state (24 atoms, 100 k-points, spin-polarised): 7.7 min on 16 vCPUs (Intel Xeon).", "r²SCAN+U single point with Berry-phase polarisation, 18 runs (24 atoms, 192 k-points, spin-polarised): 24 s to 1.9 min each on 16 vCPUs, summing to 18 min.", "HSE06 single point (24 atoms, 32 k-points, spin-polarised): 9.4 min on 16 vCPUs (Intel Xeon).", "HSE06 DFPT permittivity and Born charges with their ground state (24 atoms, 32 k-points, spin-polarised): 50 min on 32 vCPUs (Intel Xeon).", "PBEsol+U single point, 4 runs (24 atoms, spin-polarised): from 9 s (16 k-points, light settings) to 17 s (32 k-points) on 4 vCPUs (AMD EPYC), summing to 54 s.", "PBEsol+U single point (24 atoms, 128 k-points, spin-polarised): 16 s on 16 vCPUs (AMD EPYC).", "PBEsol+U search for the lowest filling of the orbitals, 2 runs (24 atoms, 16 k-points, spin-polarised, light settings): 8 to 13 s each on 4 vCPUs (AMD EPYC).", "PBEsol+U relaxation (24 atoms, 72 k-points, spin-polarised, 5 steps): 17 s on 16 vCPUs (AMD EPYC).", "PBEsol+U single point with band energies, 3 runs (24 atoms, 128 k-points, spin-polarised): from 12 s (bands at 11 k-points) to 25 s (bands at 98 k-points) on 16 vCPUs (AMD EPYC), summing to 52 s.", "PBEsol+U DFPT Γ-point phonons, permittivity and Born charges with their ground state (24 atoms, 128 k-points, further k-points of its own for the field's response, spin-polarised): 7.8 min on 16 vCPUs (Intel Xeon).", "Together these used 38 vCPU-hours."]}}